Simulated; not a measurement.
{"formula": "Bi3AsS3", "space_group": "P2_1/m", "property": "orbital make-up of the electronic states", "method": {"name": "r²SCAN+rVV10, with Löwdin's projections of the states", "program": "our DFT code", "known_error": "In our tests on 61 crystals, our DFT code and VASP agreed within 0.05 eV on a centre and 1 point on a share nine times in ten, but another choice of orbitals often changes a share by 10 to 60% of itself, and typically moves a centre by 0.1 eV, or by 0.3 for an early metal's d and 0.7 for a metal's p."}, "notes": ["Our DFT code projects the states on free atoms' orbitals, made orthogonal by Löwdin's method, and our own script averages over energy, so counts and shares are approximate.", "A shell's centre is the mean energy of the middle 80% of its filled states, over all its element's atoms, and its marks are the means around their 10% and 90% points. Its count includes its share of the bonds, so a formally empty shell has one too.", "Energies are from the valence-band top, and states are counted down to −17 eV. A shell may have gaps between its marks, so its centre is a mean and needn't be a level. Weight in a distant band can pull a mark far out, and the centre too.", "The shares of the highest filled and the lowest empty state are means over any states that are degenerate with them. Those within 0.3 eV can differ, since a flatter band nearby can outweigh that state.", "The rest of the states lies in shells that aren't named, such as most elements' outer s, or in no orbital, as between the atoms.", "These states are calculated without spin–orbit coupling, which would split Bi 6p, and could mix or swap the make-up of the band edges.", "The remaining notes are on the crystal's structure and ground state.", "Without spin–orbit coupling, the gap in r²SCAN+rVV10 of a compound of Pb, Bi or Po can be far wider than the real one, as it is in PbTe and Bi₂Te₃.", "With spin–orbit coupling a gap in r²SCAN+rVV10 is usually too narrow, so it needn't be nearer the real one than the gap without."], "caution": "The crystal's structure or ground state is in some doubt; see the notes after the results.", "structure": {"cell": {"a": 8.153, "b": 4.124, "c": 11.46, "beta": 100.09}, "sites": [["Bi", "2e", 0.093, 0.25, 0.3542], ["Bi", "2e", 0.6017, 0.25, 0.352], ["Bi", "2e", 0.7271, 0.25, 0.9003], ["As", "2e", 0.663, 0.25, 0.6447], ["S", "2e", 0.0447, 0.25, 0.1235], ["S", "2e", 0.1647, 0.25, 0.628], ["S", "2e", 0.5217, 0.25, 0.1249]], "relaxed_in": "r²SCAN+rVV10", "starting_structure": "a calculated one from the Alexandria database"}, "values": {"filled_shells": {"Bi 6s": {"electrons_per_atom": 1.9, "centre_eV": -10.41, "lower_mark_eV": -13.7, "upper_mark_eV": -3.8}, "Bi 6p": {"electrons_per_atom": 2.3, "centre_eV": null, "lower_mark_eV": null, "upper_mark_eV": -1.5}, "As 4s": {"electrons_per_atom": 1.7, "centre_eV": -10.23, "lower_mark_eV": -12.4, "upper_mark_eV": -6.2}, "As 4p": {"electrons_per_atom": 3.8, "centre_eV": -2.32, "lower_mark_eV": null, "upper_mark_eV": -0.6}, "S 3p": {"electrons_per_atom": 4.6, "centre_eV": -2.54, "lower_mark_eV": -5.3, "upper_mark_eV": -0.9}}, "shares_within_0.3_eV_of_the_valence_band_top_percent": {"S 3p": 43, "As 4p": 31, "Bi 6s": 14, "Bi 6p": 8, "As 4s": 1, "the rest": 2}, "shares_within_0.3_eV_of_the_conduction_band_bottom_percent": {"Bi 6p": 69, "S 3p": 8, "As 4s": 5, "As 4p": 5, "Bi 6s": 2, "the rest": 10}, "shares_of_the_highest_filled_state_percent": {"As 4p": 37, "S 3p": 36, "Bi 6s": 19, "Bi 6p": 6, "the rest": 2}, "shares_of_the_lowest_empty_state_percent": {"Bi 6p": 71, "As 4s": 8, "S 3p": 6, "As 4p": 2, "Bi 6s": 1, "the rest": 12}}, "ground_state": {"method": "r²SCAN+rVV10", "program": "our DFT code", "energy_above_hull_meV_per_atom": 66, "magnetic_order": "none"}, "notes_on_the_results": {"notes": ["Part of Bi 6p lies far down, among the s bands, which pull its lower mark down to −11.4 eV, and can pull its centre too, which comes out at −4.10 eV, so neither is given as a value.", "Part of As 4p lies far down, among the s bands, which pull its lower mark down to −7.0 eV, so that isn't given as a value.", "The remaining notes are on the crystal's structure and ground state.", "The crystal's relaxation moved far from the starting structure."]}, "run_times": {"this_property": ["Our DFT code, r²SCAN+rVV10 single point with density of states (14 atoms, 84 k-points, 490-point k-mesh for the density of states): 38 s on 16 vCPUs (AMD EPYC)."]}}